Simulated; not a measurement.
{"formula": "NiSi", "space_group": "Pm-3m", "property": "Bader charges", "method": {"name": "r²SCAN, with Bader's analysis of the density", "program": "our DFT code", "known_error": "In our tests on over 100 crystals, our DFT code's and VASP's mean charges of an element differed by 0.01 e in the median, and by about 0.3 e at most, in perchlorates, where our DFT code's match a calculation with all the electrons."}, "notes": ["A Bader charge is not an oxidation state: in a salt it's usually smaller, and in an alloy it also counts how the atoms share the space.", "Our own script averages the atoms' charges, and gives any maximum of the density on a bond between two like atoms of a non-metal or metalloid to those atoms.", "Electrons between the atoms, as in an electride, count as an atom's unless the density has a maximum there."], "structure": {"cell": {"a": 2.8}, "sites": [["Ni", "1a", 0, 0, 0], ["Si", "1b", 0.5, 0.5, 0.5]], "relaxed_in": "r²SCAN", "starting_structure": "a calculated one from the Materials Cloud three-dimensional crystals database, as copied in the data set Massive Atomic Diversity"}, "values": {"mean_charges_e": {"Ni": -0.34, "Si": 0.34}, "mean_basin_volumes_Å3": {"Ni": 10.8, "Si": 11.2}}, "ground_state": {"method": "r²SCAN", "program": "our DFT code", "energy_above_hull_meV_per_atom": 239, "magnetic_order": "none"}, "notes_on_the_results": {"notes": ["The remaining notes are on the crystal's structure and ground state.", "The crystal lies 239 meV per atom above another structure of this formula, a measured one (COD 2300558) in space group Pnma."]}, "run_times": {"this_property": ["Our DFT code, r²SCAN single point with Bader charges (2 atoms, 9,826 k-points): 5 s on 4 vCPUs (AMD EPYC)."]}}